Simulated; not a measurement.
{"formula": "Ta4Ni5Sn5", "space_group": "I-4", "property": "effective masses", "method": {"name": "r²SCAN without spin–orbit coupling or phonons, as the bare bands' conductivity masses, averaged over each edge's carriers at 300 K", "program": "The DFT code and BoltzTraP2 26.3.1", "known_error": "We have no test on the edges of a gap that may lie between d levels, whose masses depend strongly on the functional."}, "notes": ["A carrier's mass is the harmonic mean over directions.", "The distance to the next band is the least at one k-point, among the states within 0.1 eV of the edge.", "Coordinates of k are in the reciprocal axes of the conventional cell.", "The remaining notes are on the crystal's structure and ground state.", "In an intermetallic compound, boride, carbide or silicide of a transition metal, the gap in r²SCAN can be too wide as well as too narrow."], "structure": {"cell": {"a": 9.344, "c": 5.94}, "sites": [["Ta", "8g", 0.0981, 0.1995, 0.2542], ["Ni", "2a", 0, 0, 0], ["Ni", "8g", 0.1078, 0.7136, 0.4771], ["Sn", "2c", 0, 0.5, 0.25], ["Sn", "8g", 0.0898, 0.2192, 0.7566]], "relaxed_in": "r²SCAN", "starting_structure": "a calculated one from the Open Quantum Materials Database"}, "values": {"electron_mass_mₑ": 0.71, "electron_masses_by_direction_mₑ": {"in the ab plane": 0.67, "along c": 0.79}, "electron_density_of_states_mass_mₑ": 1.6, "effective_density_of_conduction_states_at_300_K_per_cm3": 4.9e+19, "conduction_bottom_at": "zone-boundary point k = (1, 0, 0)", "distance_to_the_next_conduction_band_eV": 0.1, "hole_mass_mₑ": 1.7, "hole_masses_by_direction_mₑ": {"in the ab plane": 2.9, "along c": 0.92}, "hole_density_of_states_mass_mₑ": 4.2, "effective_density_of_valence_states_at_300_K_per_cm3": 2.1e+20, "valence_top_at": "zone-boundary point k = (0.5, 0, 0.5)", "distance_to_the_next_valence_band_eV": 0.15}, "ground_state": {"method": "r²SCAN", "program": "dft", "energy_above_hull_meV_per_atom": 0, "magnetic_order": "none"}, "run_times": {"this_property": ["r²SCAN single point with band energies (14 atoms, 96 k-points, bands at 42 k-points): 21 s on 4 vCPUs (AMD EPYC).", "r²SCAN single point with band energies, 5 runs (14 atoms, 96 k-points): from 12 s (bands at 47 k-points) to 74 s (bands at 320 k-points) on 16 vCPUs (AMD EPYC), summing to 3.4 min.", "BoltzTraP2, band interpolation and Boltzmann transport (14 atoms, 7 bands, 584 irreducible k-points): 18 s on 4 vCPUs (Intel Xeon).", "Together these used 57 vCPU-minutes."]}}